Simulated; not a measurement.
{"step": "BHOC(CF3)(CHC(CF3)(O))* → hfac* + BH*", "abbreviations": {"hfac": "hexafluoroacetylacetonate, C5HO2F6"}, "face": "Rh(111)", "about": "Part of a network of reactions for the thermal atomic layer deposition of Rh on itself. The slab was cut from the crystal at rev-vdW-DF2's lattice (a = 3.811 Å), and is 6.6 Å thick, with its lowest 50% of atoms held. In rev-vdW-DF2's tests of this slab with Cl, CO and an adatom, a finer k-mesh than the energies' moved an energy of adsorption by up to 0.01 eV (0.6%), a wider cell (where the site was the same) by 0.04 eV (2.1%), and more held layers by 0.06 eV (3.0%), where the percentages are of those energies' mean size. The clean slab has no moment in rev-vdW-DF2, but r²SCAN+rVV10 has a magnetic state that is 3 meV an atom lower, which isn't used.", "method": "Plane-wave PAW DFT in our DFT code. rev-vdW-DF2 made the structures and vibrations, from starts that learned potentials proposed, and r²SCAN+rVV10, optB88-vdW and RPBE are single points on those structures. optB88-vdW is close kin to rev-vdW-DF2, so their agreement shows little, and RPBE has no dispersion, so it binds large fragments too weakly. A star marks what is adsorbed. Each fragment is alone in its cell on a clean face, where a film that grows is crowded and rough. Energies are electronic, with no zero-point energy unless they say so. The slab is Rh100, with its lowest 50 atoms held, in a cell of 1.57 nm² by 25 Å, with a dipole correction. Its k-mesh is 2×2 shifted for structures and 3×3 for energies, which are extrapolated from a Gaussian smearing of 0.2 eV. Each energy had a search for lower electronic states. rev-vdW-DF2's also tested for a magnet, and the other methods have spin only where it found one. Wavenumbers are with the slab held still, so by the reduced mass the stretch of a bond to one of its atoms is too low, by up to about half where that atom is much the lighter. Reactants and products are each at their lowest found, and apart, from runs that aren't among those timed here. Atoms count as bonded within 1.22 times the sum of their covalent radii plus 0.1 Å, and hollows of different stacking aren't told apart.", "search": "The learned potential PET-MAD began 18 scans and 40 guesses with the bonds half made, and refined the lowest, which it also tried at 24 other places. Another learned potential climbed from 32 copies of the lowest tops. DFT tried 4 of the lowest paths, and a lower one may exist. Moves between sites and conformers are taken to be faster than the step. One calculator jumped between all these structures, which is the likely cause of any warning on its trajectory's energy.", "known_errors": ["Against 15 barriers of small molecules on Ru, Rh, Ir and NiAl, derived from measurements (three are those of functionals that match molecular beams, one of them RPBE), the mean absolute error was 0.41 eV (46% of the mean size) in rev-vdW-DF2, 0.50 (55%) in r²SCAN+rVV10, 0.35 (39%) in optB88-vdW and 0.16 (18%) in RPBE. On average rev-vdW-DF2 put the 7 from the gas 0.56 eV (77%) too low, the 5 splittings on the surface 0.29 eV (31%) too low and the 3 recombinations 0.28 eV (22%) too high. In rev-vdW-DF2, 29 differences between them of over 0.2 eV (0.87 on average) were 58% off, and 86% had the right sign. So rev-vdW-DF2 missed our pass mark (0.2 eV and 25%, with differences under 50% off and 85% right in sign). RPBE met it. Trends between faces are barely tested. No measured case had a halogen, a precursor or a large ligand, or was on Mo or a silicide.", "A random 162 steps were searched again on PET-MAD alone, about three times as hard and from another seed. In rev-vdW-DF2 its top was over 0.1 eV lower (about 14% of a typical barrier) in 24, and that much higher in 11. Only 10 of the lower ones were converged saddles that lead to the products, and those were at most 0.5 eV lower.", "As a test of the program alone, VASP made r²SCAN+rVV10 single points on the same structures for 1099 steps of smaller fragments without spin. Its barriers differed from our DFT code's by a mean 0.004 eV (0.6% of their mean size), and by at most 0.03."], "outcome": "The top is a saddle that was converged on DFT's forces, with a negative curvature along its mode. DFT relaxations from its two sides gave the structures before and after it. Those could stop at 0.05 eV/Å, so either may be a shelf and no true minimum.", "top_above_the_reactants_eV": {"rev-vdW-DF2": 1.33, "r²SCAN+rVV10": 1.4, "optB88-vdW": 1.29, "RPBE": 1.38, "range": "0.11 eV, 8% of their mean size (0.11 eV without RPBE)"}, "reaction_energy_eV": {"rev-vdW-DF2": 0.69, "r²SCAN+rVV10": 0.67, "optB88-vdW": 0.63, "RPBE": 0.63, "range": "0.06 eV, 9% of their mean size (0.06 eV without RPBE)", "signs": "agree"}, "rates": {"about": "By transition-state theory, at kT/h over the highest in free energy of the top and the two sides, with no tunnelling, diffusion or count of equivalent paths. Where two fragments meet, a constant is per site, and is to be multiplied by both coverages. The adsorbate's atoms vibrate harmonically on a rigid slab, with imaginary modes and those under 50 cm⁻¹ raised to that, which understates the entropy of what is loosely bound.", "°C": [200, 300, 400], "forward": {"rev-vdW-DF2_zero_point_change_to_the_top_eV": -0.04, "rev-vdW-DF2_prefactor_over_the_top_at_300_°C_per_s": "9.8e+12", "log10_rate_constant_per_s": {"rev-vdW-DF2": [-0.9, 1.6, 3.4], "r²SCAN+rVV10": [-1.6, 1.0, 2.9], "optB88-vdW": [-0.4, 2.0, 3.7], "RPBE": [-1.4, 1.2, 3.0], "range": [1.2, 1.0, 0.8], "range_without_RPBE": [1.2, 1.0, 0.8]}}, "backward": {"rev-vdW-DF2_zero_point_change_to_the_top_eV": -0.02, "rev-vdW-DF2_prefactor_over_the_top_at_300_°C_per_s": "4.5e+12", "log10_rate_constant_per_s": {"rev-vdW-DF2": [6.0, 7.2, 8.0], "r²SCAN+rVV10": [5.0, 6.4, 7.3], "optB88-vdW": [5.8, 7.0, 7.9], "RPBE": [4.9, 6.3, 7.2], "range": [1.1, 0.9, 0.8], "range_without_RPBE": [1.0, 0.8, 0.7]}}}, "in_rev-vdW-DF2": {"apart": {"BHOC(CF3)(CHC(CF3)(O))*": "B to 3 Rh; H to 1 Rh; C to 1 Rh (×3); O to 2 Rh", "BH*": "B to 3 Rh", "hfac*": "O to 1 Rh; C to 1 Rh (×3); O to 2 Rh"}, "along_the_path": {"before": {"eV_against_the_top_on_the_structures_mesh": -1.01, "parting_B1–O3_Å": 1.4, "bonded": "B to 3 Rh; H to 1 Rh; C to 1 Rh (×3); O to 2 Rh"}, "top": {"eV_against_the_top_on_the_structures_mesh": 0.0, "parting_B1–O3_Å": 1.84, "bonded": "B to 3 Rh; O to 1 Rh; C to 1 Rh (×3); O to 2 Rh"}, "after": {"eV_against_the_top_on_the_structures_mesh": -0.33, "parting_B1–O3_Å": 2.53, "bonded": "B to 3 Rh; O to 1 Rh; C to 1 Rh (×3); O to 2 Rh"}}, "at_the_top": {"bonds_to_the_slab_Å": {"B1–Rh(s)": [2.06, 2.14, 2.25], "O3–Rh(s)": [2.09], "C4–Rh(s)": [2.19], "C5–Rh(s)": [2.15], "C7–Rh(s)": [2.08], "O8–Rh(s)": [2.13, 2.23]}, "own_bonds_Å": {"B1–H2": 1.21, "B1–O3": 1.84, "O3–C4": 1.37, "C4–C5": 1.44, "C5–C7": 1.5, "C7–O8": 1.4, "C7–C9": 1.54, "C9–F10": 1.35, "C9–F11": 1.36, "C9–F12": 1.36, "C4–C13": 1.53, "C13–F14": 1.35, "C13–F15": 1.36, "C13–F16": 1.35}, "bader_charge_e": -0.77, "bader_charges_e": {"B1": 0.95, "O3": -1.02, "C4": 0.52, "C5": -0.07, "C7": 0.46, "O8": -0.91, "C9": 1.75, "F10": -0.64, "F11": -0.64, "F12": -0.61, "C13": 1.75, "F14": -0.64, "F15": -0.64, "F16": -0.61}, "work_function_eV": {"clean": 5.42, "with_it": 5.64}, "d_band_centre_of_the_bonded_atoms_when_clean_eV": -1.77, "largest_move_of_a_slab_atom_Å": 0.27, "wavenumbers_cm-1": "302i 42 56 60 64 69 84 126 160 187 210 232 251 291 302 334 370 384 413 440 452 462 467 493 506 538 556 594 645 682 690 760 778 829 877 965 1002 1051 1061 1079 1099 1117 1183 1195 1216 1368 2510 3021", "structure_Å": "B1 0.00 0.00 1.50; H2 0.30 -0.51 2.55; O3 0.01 1.75 2.08; C4 -0.80 2.85 2.20; C5 -0.24 4.17 2.17; H6 -0.81 4.95 2.69; C7 1.21 4.50 1.95; O8 1.37 5.87 1.73; C9 2.18 4.05 3.06; F10 2.29 2.71 3.16; F11 3.42 4.55 2.86; F12 1.74 4.52 4.26; C13 -1.98 2.60 3.14; F14 -2.84 3.64 3.17; F15 -2.67 1.48 2.79; F16 -1.52 2.40 4.40; Rh(s) 1.52 -0.85 0.07; Rh(s) 0.19 1.53 0.02; Rh(s) -1.23 -0.84 0.08; Rh(s) -1.18 3.81 0.27; Rh(s) 1.56 3.82 0.02; Rh(s) 0.15 6.24 0.03; Rh(s) 2.83 6.19 0.07"}}, "notes": ["Whatever has over nine atoms other than H is in a wider cell than the rest. Each energy is taken against its own cell's clean slab."], "run_times": ["a search for a fragment's poses with the learned potential PET-MAD (116 atoms): 881 s on 16 vCPUs (AMD EPYC).", "a search for a step's saddles with the learned potential PET-MAD (116 atoms): 1,515 s on 16 vCPUs (AMD EPYC).", "rev-vdW-DF2 search for a saddle and its ends in our DFT code, with the learned potential PET-MAD choosing the steps, 2 runs (116 atoms): 1,277 to 1,448 s each on 16 vCPUs (AMD EPYC, Intel Xeon).", "rev-vdW-DF2 relaxation of a slab in our DFT code (100 atoms): 59 s on 16 vCPUs (AMD EPYC).", "rev-vdW-DF2 single point on a slab in our DFT code, with a search for lower electronic states, 3 runs (100 to 116 atoms): 37 to 1,248 s each on 16 vCPUs (AMD EPYC).", "r²SCAN+rVV10 single point on a slab in our DFT code, with a search for lower electronic states, 2 runs (100 to 116 atoms): 352 to 1,540 s each on 16 vCPUs (AMD EPYC, Intel Xeon).", "optB88-vdW single point on a slab in our DFT code, with a search for lower electronic states, 2 runs (100 to 116 atoms): 75 to 144 s each on 16 vCPUs (AMD EPYC).", "RPBE single point on a slab in our DFT code, with a search for lower electronic states, 2 runs (100 to 116 atoms): 57 to 123 s each on 16 vCPUs (AMD EPYC, Intel Xeon).", "searches for saddles and their ends with a learned potential, and not DFT (116 atoms): 17 s on one shared H100.", "rev-vdW-DF2 force constants of an adsorbate by finite differences in our DFT code, 3 runs (116 atoms): 1,148 to 1,827 s each on 16 vCPUs (AMD EPYC, Intel Xeon)."]}